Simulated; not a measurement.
{"formula": "PbSbO2At", "space_group": "Cmcm", "property": "effective masses", "method": {"name": "r²SCAN without spin–orbit coupling or phonons, as the bare bands' conductivity masses, averaged over each edge's carriers at 300 K", "program": "The DFT code and BoltzTraP2 26.3.1", "known_error": "Without spin–orbit coupling, masses in compounds of Tl, Pb, Bi, Po or At can be far off, and in our tests on two lead chalcogenides were about four times the measured ones or more."}, "notes": ["A carrier's mass is the harmonic mean over directions.", "The distance to the next band is the least at one k-point, among the states within 0.1 eV of the edge.", "Spin–orbit coupling on its heavy atoms can change the masses markedly.", "Values are capped at 50 mₑ. A heavier mass is only rough, and the interpolation's noise can make it far too light.", "Coordinates of k are in the reciprocal axes of the conventional cell.", "The remaining notes are on the crystal's structure and ground state.", "Nearly all the compounds of At from which the hull is built are copies of like elements' compounds, so a missing competing phase is likelier than usual.", "Spin–orbit coupling, left out unless a result names it, is strong in At. In our r²SCAN tests it raised four astatides' formation energies by 0.2 eV per At atom, lowered KAtF₄'s by as much, and narrowed the astatides' gaps by up to 0.9 eV.", "The gap in r²SCAN is typically 20 to 30% too narrow, by our tests.", "With spin–orbit coupling a gap in r²SCAN is usually too narrow, so it needn't be nearer the real one than the gap without."], "values": {"electron_mass_mₑ": 0.35, "electron_masses_by_direction_mₑ": {"along a": 0.32, "along c": 0.35, "along b": 0.4}, "electron_density_of_states_mass_mₑ": 0.47, "effective_density_of_conduction_states_at_300_K_per_cm3": 8.1e+18, "conduction_bottom_at": "Γ", "distance_to_the_next_conduction_band_eV": 0.01, "hole_mass_mₑ": 0.6, "hole_masses_by_direction_mₑ": {"along c": 0.36, "along a": 0.47, "along b": "over 50"}, "hole_density_of_states_mass_mₑ": 3.7, "effective_density_of_valence_states_at_300_K_per_cm3": 1.8e+20, "valence_top_at": "zone-boundary point k = (0.5, 0.5, 0.5)", "distance_to_the_next_valence_band_eV": 0.0}, "structure": {"cell": {"a": 5.856, "b": 14.081, "c": 5.586}, "sites": [["Pb", "4c", 0, 0.0982, 0.25], ["Sb", "4c", 0, 0.4325, 0.25], ["O", "8e", 0.2805, 0, 0], ["At", "4c", 0, 0.757, 0.25]], "relaxed_in": "r²SCAN", "starting_structure": "a guess, made by putting other elements into another crystal's structure, with its cell estimated from like compounds, by learned potentials and a fit to DFT's volumes"}, "ground_state": {"method": "r²SCAN", "program": "dft", "energy_above_hull_meV_per_atom": 0, "magnetic_order": "none"}, "notes_on_the_results": {"notes": ["Holes, whose edge lies at the zone-boundary point k = (0.5, 0.5, 0.5): 0.36 mₑ along c, 0.47 along a and over 91 along b, with a harmonic mean of 0.60. Their density-of-states mass, with all bands and valleys, is 3.68 mₑ. Two bands meet at the edge, to within 5 meV."]}, "run_times": {"this_property": ["r²SCAN single point with band energies, 2 runs (10 atoms, 48 k-points): 12 s (bands at 2 k-points) and 40 s (bands at 50 k-points) on 4 vCPUs (Intel Xeon).", "r²SCAN single point with band energies, 5 runs (10 atoms, 48 k-points): from 13 s (bands at 320 k-points) to 39 s (bands at 280 k-points) on 16 vCPUs, summing to 1.9 min.", "BoltzTraP2, band interpolation and Boltzmann transport (10 atoms, 4 bands, 799 irreducible k-points): 25 s on 4 vCPUs (AMD EPYC).", "Together these used 36 vCPU-minutes."]}}